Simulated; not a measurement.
{"step": "Co(tmeda)Cl2* → Co(CH3N(CH2)CH2CH2N(CH3)CH3)Cl2* + H*", "covered_by": "CH3*, 8 in the cell, or 5.1 a nm²", "abbreviations": {"tmeda": "tetramethylethylenediamine, C6H16N2"}, "face": "CoSi(100)", "about": "Part of a network of reactions for the thermal atomic layer deposition of CoSi on itself. The slab was cut from the crystal at rev-vdW-DF2's lattice (a = 4.419 Å), and is 7.5 Å thick, with its lowest 50% of atoms held and Co and Si outermost. In rev-vdW-DF2 it had the lowest surface energy, by only 1 to 3%, of 29 endings of 6 low-index faces that aren't polar, each in its smallest cell, at chemical potentials midway between those of the film's equilibria with its two neighbouring solids. In rev-vdW-DF2's tests of this slab with Cl, CO and an adatom, a finer k-mesh than the energies' moved an energy of adsorption by up to 0.008 eV (0.5%), a wider cell (where the site was the same) by 0.005 eV (0.3%), and more held layers by 0.01 eV (0.7%), where the percentages are of those energies' mean size. The clean slab has no moment in rev-vdW-DF2, but r²SCAN+rVV10 has a magnetic state that is 20 meV an atom lower, which isn't used.", "method": "Plane-wave PAW DFT in our DFT code. rev-vdW-DF2 made the structures and vibrations, from starts that learned potentials proposed, and r²SCAN+rVV10, optB88-vdW and RPBE are single points on those structures. optB88-vdW is close kin to rev-vdW-DF2, so their agreement shows little. RPBE has no dispersion, so it binds large fragments too weakly, to the slab and to each other. A star marks what is adsorbed. Energies are electronic, with no zero-point energy unless they say so. PET-MAD ran with D3 dispersion. The slab is Co64Si64, with its lowest 64 atoms held, in a cell of 1.56 nm² by 27.5 Å, with a dipole correction. Its k-mesh is 2×2 shifted for structures and 2×2 shifted for energies, which are extrapolated from a Gaussian smearing of 0.2 eV. Each energy had a search for lower electronic states. rev-vdW-DF2's also tested for a magnet, and the other methods have spin only where it found one. In a bond or a structure the slab's atoms are marked (s) and the layer's (l), and z is from the slab's highest atom under the layer alone. Atoms count as bonded within 1.22 times the sum of their covalent radii plus 0.1 Å, and hollows of different stacking aren't told apart. Wavenumbers are with the slab held still, so by the reduced mass the stretch of a bond to one of its atoms is too low, by up to about half where that atom is much the lighter. The layer is held still too, so the stretch of a heavy atom's bond to one of its light atoms can be several times too low. The layer's copies are spectators, and whatever the equation names is added to them. Every structure has that same count, which stay whole on the slab but are arranged anew, and its energy is taken against the layer alone, as its own search arranged it, which needn't be the lowest way. What is added can squeeze the spectators into the rest of a small cell, which can cost more than on a wide face at this coverage. Only a metal atom that is added, bare or in a complex, may bond to spectators, and not if one of its ligands is their like. Any other bond to one counts as another species, and so as another step. Whether such a layer would form, or last at a process's temperature, isn't tested here. Each reactant and product is at its lowest found, in a cell of its own with the whole layer. But Co(tmeda)Cl2* was sought by landing the free molecule, so a lower form may lie behind a barrier. A path may pass through such a form, and the values still count from the given one.", "the_layer_alone_in_rev-vdW-DF2": {"copies_by_their_bonds": {"C to 1 Co and 1 Si; H to 1 Co": 8}}, "search": "The learned potential PET-MAD began 18 scans and 40 guesses with the bonds half made, tried tops in 112 further arrangements of the spectators, and refined the lowest. A further search put DFT's top on the clean face among the spectators. DFT tried only the lowest few paths, and a lower one may exist. Moves between sites, of the spectators too, are taken to be faster than the step.", "known_errors": ["Against 15 barriers of small molecules on Ru, Rh, Ir and NiAl, derived from measurements (three are those of functionals that match molecular beams, one of them RPBE), the mean absolute error was 0.41 eV (46% of the mean size) in rev-vdW-DF2, 0.50 (55%) in r²SCAN+rVV10, 0.35 (39%) in optB88-vdW and 0.16 (18%) in RPBE. On average rev-vdW-DF2 put the 7 from the gas 0.56 eV (77%) too low, the 5 splittings on the surface 0.29 eV (31%) too low and the 3 recombinations 0.28 eV (22%) too high. In rev-vdW-DF2, 29 differences between them of over 0.2 eV (0.87 on average) were 58% off, and 86% had the right sign. So rev-vdW-DF2 missed our pass mark (0.2 eV and 25%, with differences under 50% off and 85% right in sign). RPBE met it. Trends between faces are barely tested. No measured case had a halogen, a precursor or a large ligand, or was on Mo or a silicide.", "In all 26 whole reactions that were checked against tabulated enthalpies (of metal halides, carbonyls and RuO₄), all four methods put the way from the gaseous precursor to the film too far uphill, by a mean 1.6 to 1.9 eV a molecule (47% to 57% of the mean size). Their spread doesn't show this error, and how it's shared among the steps is unknown.", "That check is of clean faces. Among spectators only two values were checked, water's binding among O on Ru and CO's barrier to burning among O on Rh (with 0.44 of a layer, against the measured 0.5), and the mean absolute error was 0.18 eV (20% of the mean size) in rev-vdW-DF2, 0.33 (37%) in r²SCAN+rVV10, 0.18 (21%) in optB88-vdW and 0.27 (30%) in RPBE. These are too few for a pass.", "A lower arrangement may exist. A fragment that is no step's reactant has seldom had such a start.", "Of 161 random states and tops on covered faces, a search twice as long from another seed found one lower by over 0.1 eV for 29 (18%), by 1.12 eV at most, and only a higher one for 25. It found one for 1 of the 2 that had none.", "In 14 random cases with no spin in the narrower cells, VASP's r²SCAN+rVV10 gave the saddles' heights over their two ends within 0.008 eV of this program's on average (1.0% of their mean size), and 0.04 eV at worst."], "outcome": "The top is a saddle that was converged on DFT's forces, with a negative curvature along its mode. DFT relaxations from its two sides gave the structures before and after it. Those could stop at 0.05 eV/Å, so either may be a shelf and no true minimum.", "top_above_the_reactants_eV": {"covered": {"rev-vdW-DF2": 1.68, "r²SCAN+rVV10": 1.78, "optB88-vdW": 1.73, "RPBE": 1.59, "range": "0.19 eV, 11% of their mean size (0.10 eV without RPBE)"}, "clean": {"rev-vdW-DF2": 1.22, "r²SCAN+rVV10": 1.28, "optB88-vdW": 1.27, "RPBE": 1.11}}, "top_above_the_free_molecule_eV": {"covered": {"rev-vdW-DF2": -0.26, "optB88-vdW": -0.44, "RPBE": 2.05, "range": "2.49 eV, 272% of their mean size (0.18 eV without RPBE)", "signs": "differ, but only by RPBE's"}, "clean": {"rev-vdW-DF2": -2.5, "optB88-vdW": -2.39, "RPBE": -0.03}}, "rise_of_the_top_from_the_clean_face_eV": {"rev-vdW-DF2": 2.24, "r²SCAN+rVV10": 2.66, "optB88-vdW": 1.95, "RPBE": 2.09, "range": "0.71 eV, 32% of their mean size (0.71 eV without RPBE)", "signs": "agree"}, "entrance": "PET-MAD pressed the molecule through the layer onto the slab and lifted it off in several ways, and DFT relaxed only the highest point of the lowest one or two, with the height of its centre held and springs that keep its bonds from stretching far, which can raise it. A point whose layer then moved by over 0.8 Å is passed over, so the easiest way in may be lower. It lay 4.1 Å from the slab, and at 0.08 eV against the free molecule in rev-vdW-DF2. So no clear barrier over the gas was seen, but the potential may hide one further in. The layer moved by up to 0.3 Å in that relaxation, so a point further in may lie higher.", "rates": {"about": "By transition-state theory, at kT/h over the highest in free energy of the top and the two sides, with no tunnelling, diffusion or count of equivalent paths. Where two fragments meet, a constant is per site, and is to be multiplied by both coverages. The adsorbate's atoms vibrate harmonically on a rigid slab, with imaginary modes and those under 50 cm⁻¹ raised to that, which understates the entropy of what is loosely bound. They leave out the layer's own vibrations and the entropy of its arrangements. The products apart have no energy here, so no rise to them is counted.", "°C": [200, 300, 400], "forward": {"rev-vdW-DF2_zero_point_change_to_the_top_eV": -0.15, "rev-vdW-DF2_prefactor_over_the_top_at_300_°C_per_s": "2.1e+13", "log10_rate_constant_per_s": {"rev-vdW-DF2": [-3.0, -0.1, 1.9], "r²SCAN+rVV10": [-4.1, -1.0, 1.1], "optB88-vdW": [-3.6, -0.6, 1.5], "RPBE": [-2.1, 0.6, 2.6], "range": [2.0, 1.6, 1.5], "range_without_RPBE": [1.1, 0.9, 0.8]}}, "from_the_gas": {"about": "Of an ideal gas that is trapped at every collision, and then either leaves or takes this step, on 15 sites a nm². It assumes a free way to where the path begins, which may be a ready hole in the layer, so the real chance may be orders of magnitude lower.", "collisions_per_site_and_s_at_10_Pa": [5100.0, 4700.0, 4300.0], "log10_chance_per_collision_if_the_way_in_is_free": {"rev-vdW-DF2": [-2.7, -3.2, -3.6], "optB88-vdW": [-0.9, -1.7, -2.3], "RPBE": [-27.3, -23.6, -20.9], "range": [26.4, 21.9, 18.6], "range_without_RPBE": [1.8, 1.5, 1.3]}}}, "in_rev-vdW-DF2": {"apart": {"Co(tmeda)Cl2*": "Co to 1 Co and 1 Si; Cl to 1 Co (×2)"}, "along_the_path": {"before": {"eV_against_the_top_on_the_structures_mesh": -1.31, "parting_C2–H3_Å": 1.1, "bonded": "Co to 3 Co and 1 Si; Cl to 1 Co (×2)"}, "top": {"eV_against_the_top_on_the_structures_mesh": 0.0, "parting_C2–H3_Å": 1.43, "bonded": "Co to 1 Co and 1 Si; Cl to 1 Co (×2)"}, "after": {"eV_against_the_top_on_the_structures_mesh": -0.17, "parting_C2–H3_Å": 2.01, "bonded": "Co to 1 Co and 1 Si; H to 1 Co; Cl to 1 Co (×2)"}}, "at_the_top": {"bonds_to_the_slab_Å": {"Co1–Si(s)": [2.21], "Co1–Co(s)": [2.56], "Cl26–Co(s)": [2.29], "Cl27–Co(s)": [2.32]}, "own_bonds_Å": {"Co1–C2": 1.97, "Co1–H3": 1.53, "Co1–N6": 1.97, "C2–N6": 1.43, "N6–C7": 1.47, "N6–C11": 1.49, "C11–C14": 1.53, "C14–N17": 1.45, "N17–C18": 1.46, "N17–C22": 1.45, "Co1–Cl26": 2.33, "Co1–Cl27": 2.29}, "bader_charge_e": -0.47, "bader_charges_e": {"Co1": 0.4, "C2": 0.23, "N6": -0.98, "C7": 0.3, "C11": 0.31, "C14": 0.36, "N17": -0.94, "C18": 0.34, "C22": 0.34, "Cl26": -0.54, "Cl27": -0.52}, "work_function_eV": {"the_layer_alone": 3.96, "with_it": 3.68}, "moment_of_the_cell_μB": 0.4, "wavenumbers_cm-1": "621i 33 48 52 69 84 89 100 117 123 133 136 182 208 212 224 245 250 262 265 270 301 325 369 393 431 439 459 546 572 644 773 775 902 930 945 1009 1027 1034 1060 1069 1082 1110 1129 1142 1154 1225 1240 1258 1286 1302 1343 1370 1392 1395 1412 1415 1427 1429 1431 1438 1440 1446 1453 1454 1824 2768 2796 2811 2903 2909 2970 2972 2974 2982 3003 3015 3019 3024 3046 3085", "to_the_nearest_spectators_Å": ["H4–H(l) 2.09", "H21–H(l) 2.31", "H8–H(l) 2.60"], "structure_Å": "Co1 0.00 0.00 1.94; C2 -1.72 -0.48 2.77; H3 -1.46 0.17 1.52; H4 -2.32 -1.28 2.34; H5 -2.31 0.31 3.24; N6 -0.61 -0.93 3.56; C7 -0.36 -2.38 3.57; H8 -0.55 -2.78 2.56; H9 -1.01 -2.88 4.30; H10 0.69 -2.57 3.82; C11 -0.47 -0.29 4.89; H12 -1.12 -0.85 5.60; H13 -0.88 0.73 4.80; C14 0.95 -0.24 5.45; H15 0.86 -0.08 6.55; H16 1.43 -1.23 5.32; N17 1.79 0.76 4.82; C18 3.20 0.49 5.06; H19 3.46 -0.51 4.68; H20 3.47 0.53 6.14; H21 3.81 1.23 4.52; C22 1.45 2.12 5.21; H23 2.09 2.82 4.66; H24 0.41 2.35 4.96; H25 1.60 2.29 6.30; Cl26 -0.23 2.31 2.11; Cl27 2.17 -0.70 1.99; Si(s) 0.13 -0.76 -0.14; Co(s) -0.79 1.52 0.03; Co(s) 2.32 -1.61 -0.14; H(l) -4.08 -2.21 1.67; H(l) 4.56 1.54 2.36; H(l) -0.91 -5.18 1.62"}}, "notes": ["The two faces' tops are bound in unlike ways, so their difference includes a change of path.", "In RPBE the reactant lies above the free molecule at this structure, so barriers and rates from that state mean little there."], "doubts": ["Some of these results are doubtful; see the notes after them."], "notes_on_the_results": {"doubts": ["Co(tmeda)Cl2* has a moment, but r²SCAN+rVV10 would make the whole slab a magnet. So that method ran without spin, and its energy includes rev-vdW-DF2's change with spin, of -0.16 eV.", "Co(tmeda)Cl2* on the clean face has a moment, but r²SCAN+rVV10 would make the whole slab a magnet. So that method ran without spin, and its energy includes rev-vdW-DF2's change with spin, of -0.00 eV.", "The top has a moment, but r²SCAN+rVV10 would make the whole slab a magnet. So that method ran without spin, and its energy includes rev-vdW-DF2's change with spin, of -0.01 eV."]}, "run_times": ["a search for a fragment's layers with the learned potential PET-MAD (224 atoms): 8,632 s on 16 vCPUs (AMD EPYC).", "anneals by molecular dynamics, and relaxations with a learned potential, and not DFT (160 atoms): 104 s on one shared H100.", "relaxations with a learned potential, and not DFT (160 atoms): 1 s on one shared H100.", "rev-vdW-DF2 relaxation of a slab in our DFT code, 4 runs (160 atoms): 235 to 593 s each on 16 vCPUs (Intel Xeon).", "rev-vdW-DF2 single point on a slab in our DFT code, with a search for lower electronic states, 5 runs (160 to 187 atoms): 142 to 5,183 s each on 16 vCPUs (AMD EPYC, Intel Xeon).", "a search for a fragment's poses with the learned potential PET-MAD (155 atoms): 836 s on 16 vCPUs (AMD EPYC).", "a search for a step's saddles with the learned potential PET-MAD, 3 runs (155 to 187 atoms): 1,268 to 3,651 s each on 16 vCPUs (AMD EPYC).", "a search for a fragment's poses among spectators with the learned potential PET-MAD (187 atoms): 2,868 s on 16 vCPUs (AMD EPYC).", "rev-vdW-DF2 search for a saddle and its ends in our DFT code, with the learned potential PET-MAD choosing the steps, 3 runs (187 atoms): 1,162 to 3,820 s each on 16 vCPUs (AMD EPYC, Intel Xeon).", "r²SCAN+rVV10 single point on a slab in our DFT code, with a search for lower electronic states, 2 runs (160 to 187 atoms): 416 to 453 s each on 16 vCPUs (Intel Xeon).", "optB88-vdW single point on a slab in our DFT code, with a search for lower electronic states, 2 runs (160 to 187 atoms): 58 to 1,573 s each on 16 vCPUs (AMD EPYC, Intel Xeon).", "RPBE single point on a slab in our DFT code, with a search for lower electronic states, 2 runs (160 to 187 atoms): 51 to 631 s each on 16 vCPUs (AMD EPYC, Intel Xeon).", "rev-vdW-DF2 force constants of an adsorbate by finite differences in our DFT code, 5 runs (187 atoms): 1,551 to 3,993 s each on 16 vCPUs (Intel Xeon)."]}